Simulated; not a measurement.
{"formula": "YTc2", "space_group": "P6_3/mmc", "property": "orbital make-up of the electronic states", "method": {"name": "r²SCAN, with Löwdin's projections of the states", "program": "our DFT code", "known_error": "In our tests on 61 crystals, our DFT code and VASP agreed within 0.05 eV on a centre and 1 point on a share nine times in ten, but another choice of orbitals often changes a share by 10 to 60% of itself, and typically moves a centre by 0.1 eV, or by 0.3 for an early metal's d and 0.7 for a metal's p."}, "notes": ["Our DFT code projects the states on free atoms' orbitals, made orthogonal by Löwdin's method, and our own script averages over energy, so counts and shares are approximate.", "A shell's centre is the mean energy of the middle 80% of its filled states, over all its element's atoms, and its marks are the means around their 10% and 90% points. Its count includes its share of the bonds, so a formally empty shell has one too.", "Energies are from the Fermi level, and states are counted down to −12 eV, or −17 for Y 4d. A shell may have gaps between its marks, so its centre is a mean and needn't be a level. Weight in a distant band can pull a mark far out, and the centre too.", "Densities of states are of both spins, and are converged to about 5%, except beside narrow peaks and in dips. Those at the Fermi level are averaged over about 0.1 eV, so beside a steep edge they take in its tail.", "The rest of the states lies in shells that aren't named, such as most elements' outer s, or in no orbital, as between the atoms. Most metals' empty p shells aren't projected on, so their neighbours' counts and shares take in part of that weight.", "The d shell of Y is wide enough to take in part of the neighbours' states, so its weight in the filled states and at the Fermi level can be too high."], "values": {"filled_shells": {"Y 4d": {"electrons_per_atom": 2.1, "centre_eV": -2.05, "lower_mark_eV": -3.9, "upper_mark_eV": -0.5}, "Tc 4d": {"electrons_per_atom": 6.1, "centre_eV": -2.37, "lower_mark_eV": -4.0, "upper_mark_eV": -0.7}}, "states_at_the_fermi_level_per_eV_per_atom": 1.14, "mean_states_per_eV_per_atom_in_ranges_from_the_fermi_level": {"−1.5 to 0 eV": 1.07, "−0.3 to 0 eV": 0.76, "0 to 0.3 eV": 1.04, "0 to 1.5 eV": 0.92}, "shares_at_the_fermi_level_percent": {"Tc 4d": 77, "Y 4d": 14, "the rest": 9}, "states_at_the_fermi_level_per_eV_per_atom_of_its_element": {"Y 4d": 0.49, "Tc 4d": 1.31}}, "structure": {"cell": {"a": 5.36, "c": 8.843}, "sites": [["Y", "4f", "1/3", "2/3", 0.0625], ["Tc", "2a", 0, 0, 0], ["Tc", "6h", 0.829, 0.658, 0.25]], "relaxed_in": "r²SCAN", "starting_structure": "a calculated one from the Materials Project"}, "ground_state": {"method": "r²SCAN", "program": "our DFT code", "energy_above_hull_meV_per_atom": 0, "magnetic_order": "none"}, "notes_on_the_results": {"notes": ["Within 1.5 eV of the Fermi level the density of states, per eV and atom and averaged over about 0.1 eV, is highest (1.40) at −1.25 eV. Within 1.5 eV of the Fermi level it is lowest (0.40) at +1.45 eV."]}, "run_times": {"this_property": ["Our DFT code, r²SCAN single point with density of states (12 atoms, 256 k-points, 1,568-point k-mesh for the density of states): 20 s on 16 vCPUs (AMD EPYC)."]}}